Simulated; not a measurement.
{"series": "The resistivity of foreign atoms on the Al site 4e of Ru2Al3", "what_changes": "the foreign element", "about": "These values are gathered from the members' own records, and the series may have further members that aren't given here. A pair of members is compared in the methods that have both. The methods disagree on it if two put it in opposite orders, each by more than any stated margin, and it's otherwise too close to tell if one is within that margin. Signs are counted likewise. A percentage is null where the mean size is within the margin. Agreement between methods doesn't show that they're right.", "quantities": [{"quantity": "the added resistivity in the dilute limit, in µΩ·cm per at.%, as a mean over directions", "methods_and_checks": ["The cold residual resistivity of a lone relaxed defect, by plane-wave PAW DFT, with no spin–orbit coupling. This method passed its lab check on elemental metals. The main method differed from the measured residual resistivities of 67 solutes and vacancies, in 12 elemental metals, by 30% on average, where our limit for passing is 35%. The 6 vacancies were off by a factor of 1.6 on average (5 too high), and the 12 solutes in cobalt by a factor of 1.6 on average (11 too low). The worst was a magnetic solute, too low by a factor of 4.9 in r²SCAN, but within a quarter in three other functionals. The main method differed from 6 less certain values, among them Ru's only two, by a factor of 2.3 on average. We found no measurement for Rh, Ir or a compound."], "members": [{"member": "C bound to a vacancy on the Al site 4e", "r²SCAN": 21.4, "PBEsol": 19.8, "RPBE": 20.3, "LAK": 23.0}, {"member": "N bound to a vacancy on the Al site 4e", "r²SCAN": 24.4, "PBEsol": 22.3, "RPBE": 23.2, "LAK": 26.8}, {"member": "O bound to a vacancy on the Al site 4e", "r²SCAN": 53.7, "PBEsol": 52.2, "RPBE": 53.2, "LAK": 55.3}, {"member": "F bound to a vacancy on the Al site 4e", "r²SCAN": 48.5, "PBEsol": 45.5, "RPBE": 46.5, "LAK": 51.3}, {"member": "Mg", "r²SCAN": 4.27, "PBEsol": 4.05, "RPBE": 4.14, "LAK": 4.52}, {"member": "Si", "r²SCAN": 4.72, "PBEsol": 4.78, "RPBE": 5.01, "LAK": 4.9}, {"member": "Cl", "r²SCAN": 29.0, "PBEsol": 26.0, "RPBE": 26.6, "LAK": 31.2}, {"member": "Ti", "r²SCAN": 12.4, "PBEsol": 12.6, "RPBE": 12.6, "LAK": 12.2}, {"member": "Co", "note": "Its final runs have a smearing of 0.03 eV, in place of our usual 0.1, unless this note says otherwise. The functionals differ widely here. A magnetic defect's scattering depends on how near each puts its spin-split levels to the Fermi level, so the first one's value is no surer than the others'.", "r²SCAN": 25.8, "PBEsol": 49.5, "RPBE": 31.8}, {"member": "Ni", "note": "It has a moment only in r²SCAN, and r²SCAN tends to overstate metals' moments.", "r²SCAN": 24.0, "PBEsol": 39.9, "RPBE": 40.2}, {"member": "Cu", "r²SCAN": 17.2, "PBEsol": 16.3, "RPBE": 16.4, "LAK": 18.4}, {"member": "W", "r²SCAN": 28.5, "PBEsol": 28.2, "RPBE": 28.6, "LAK": 28.0}], "agreement": {"margin": 0.1, "PBEsol against r²SCAN": {"on_each_member's_sign": {"agree": 12, "disagree": 0}, "on_each_pair's_order": {"agree": 59, "disagree": 7}, "mean_difference": 2.27, "mean_absolute_difference_as_percent_of_the_mean_size": 17.9, "mean_absolute_difference_in_changes_between_members_as_percent_of_their_mean_size": 43.8}, "RPBE against r²SCAN": {"on_each_member's_sign": {"agree": 12, "disagree": 0}, "on_each_pair's_order": {"agree": 59, "disagree": 7}, "mean_difference": 1.22, "mean_absolute_difference_as_percent_of_the_mean_size": 10.5, "mean_absolute_difference_in_changes_between_members_as_percent_of_their_mean_size": 26.4}, "LAK against r²SCAN": {"on_each_member's_sign": {"agree": 10, "disagree": 0}, "on_each_pair's_order": {"agree": 45, "disagree": 0}, "mean_difference": 1.15, "mean_absolute_difference_as_percent_of_the_mean_size": 5.3, "mean_absolute_difference_in_changes_between_members_as_percent_of_their_mean_size": 7.2}}}]}